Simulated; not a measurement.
{"material": "amorphous SiO₂/largely crystalline HfO₂ with an oxide layer of 75% Li and 25% Sr", "family": "dipole layers between amorphous silica and largely crystalline hafnia", "design": {"dopant": "Sr", "codopant": "Li", "share": 75}, "added_cations_1e14_per_cm2": {"Li": 5.44, "Sr": 1.81}, "method": "Learned potentials made this structure. NEP89 quenched the two films, and PET-MAD relaxed them, and then, with every mass set to 25 u, melted the middle of the stack at 5000 K, held it at 3200 K for 4.5 ps, cooled it to 1400 K in 9 ps and then to 100 K, and relaxed it. r²SCAN at 500 eV (PAW, Γ point, dipole correction) then relaxed it for up to 12 steps, towards 0.12 eV/Å. Atoms tagged 0 stayed where the potentials put them, and those tagged 2 moved as one body. The undoped stacks' and crystalline oxides' values were calculated beforehand in the DFT code, with the same PAW files. A threshold shift is the vacuum step of a blank, which is the same stack with a layer of HfO₂, less this stack's.", "check_against_measurements": "This method missed its check: for six elements, differences between mean shifts were 0.32 V off, where 0.25 was allowed and predicting no change gives 0.44. That supports a large change's direction, and not its size. The other quantities are unchecked. No measured shift was compared for Li. Measured with Sr alone, in other stacks: the most negative of five caps of unknown dose (Kirsch et al., Applied Physics Letters, 2008), whose shifts were 0.25 to 0.6 V in size (Sivasubramani et al., VLSI Symposium 2007).", "limits": "There is no silicon channel, gate metal or fixed charge, and the layer was put at the interface by hand. The potentials have no explicit long-range electrostatics. PET-MAD's energies favour large dipoles more than r²SCAN's do, so it probably exaggerates differences between layers. The slab's free faces can set its gap. The melt's height is fixed by an assumed volume for each oxide, which the added thickness mostly repeats.", "note": "This is one small glass. Its step scatters from glass to glass by 0.6 to 1.2 V, depending on the layer, so only the mean of many is a prediction. A state's shares are as the DFT code divides it among the atoms, and another division would give other shares.", "zero_of_the_shifts": "The blank only adds HfO₂ to HfO₂, which should shift nothing, yet its vacuum step lies 0.26 ± 0.05 V from that of the stack with no layer, for an unknown cause. So the zero of these shifts is unsure by about that much, and those from the blank were mostly more negative than the measured ones.", "threshold_shift_of_all_cells_V": {"mean": -1.035, "standard_error": 0.076, "cells": 128, "mean_from_the_stack_with_no_layer": -0.77}, "r2SCAN": {"vacuum_step_hafnia_less_silica_eV": 0.825, "slab_gap_eV": 3.472, "highest_filled_state_shares": {"Si": 0.0, "O": 0.95, "Hf": 0.04, "Li": 0.0, "Sr": 0.0}, "lowest_empty_state_shares": {"Si": 0.23, "O": 0.7, "Hf": 0.01, "Li": 0.05, "Sr": 0.02}, "threshold_shift_V": -2.742, "largest_force_left_eV_per_angstrom": 0.102, "dopants": {"Li": {"effective_coordination_number": 3.01, "oxygen_bond_angstrom": 1.947, "share_of_its_oxygens_on_Si": 0.42, "share_of_its_oxygens_on_Hf": 0.74}, "Sr": {"effective_coordination_number": 4.61, "oxygen_bond_angstrom": 2.551, "share_of_its_oxygens_on_Si": 0.6, "share_of_its_oxygens_on_Hf": 0.5}}, "Si_O_Si_bridges": 44, "oxygens_on_one_Si": 9, "O_O_bonds": 0}, "structure_from_the_learned_potentials": {"cell_angstrom": [10.5, 10.5, 28.0], "elements": "Si Si O O Si O Si O O O O O Si O O O Si O O O O Si O O Si O O O O O Si O O O O O O Si O O Si O O O Si O O O O O O Si O Si O O O Si O Si Si O Si Si Si Si Si O Si O Si O O O O Hf O Hf O O Hf O O Hf Hf Hf O Hf Hf O Hf O O O O O O O O Hf Hf O O O Hf Hf O Hf O O O O O Hf O O Hf Hf O O O Hf O O O O O Hf O O O Hf Hf O O O O Hf Hf Hf O O O O Li O Sr Li Li O Li O Li Li O Sr O", "tags": "1110110010101001010011110011100110001110111001110010000001111010000001102221222211111211211112222121222122122211211222111121112111222122112121211111111111111", "positions_angstrom": [[1.45, 9.264, 15.107], [10.219, 5.079, 11.253], [9.207, 7.89, 10.107], [8.092, 8.083, 7.893], [0.184, 2.766, 9.206], [0.388, 8.709, 11.983], [3.524, 4.917, 7.919], [3.116, 3.634, 6.974], [1.908, 8.661, 9.915], [4.098, 6.416, 5.427], [4.173, 2.956, 11.468], [0.769, 2.7, 5.998], [1.493, 7.766, 11.237], [2.774, 8.664, 6.397], [2.64, 6.227, 7.56], [7.722, 1.671, 9.871], [5.498, 5.743, 6.059], [0.218, 4.142, 10.036], [1.29, 6.825, 5.471], [4.812, 10.078, 5.991], [4.502, 8.341, 10.112], [4.608, 4.343, 10.736], [0.711, 6.351, 11.059], [3.445, 0.23, 10.897], [6.309, 0.128, 6.185], [5.06, 5.32, 7.566], [8.423, 8.038, 12.67], [6.362, 6.879, 10.646], [3.58, 4.582, 9.492], [6.863, 2.955, 7.628], [2.055, 2.389, 6.954], [5.206, 1.705, 9.52], [2.92, 7.496, 11.948], [10.346, 6.828, 7.812], [1.585, 2.335, 8.512], [8.13, 5.674, 8.906], [10.258, 3.258, 14.941], [8.865, 1.34, 11.017], [5.514, 0.823, 12.225], [6.619, 6.899, 6.003], [9.425, 3.461, 13.575], [10.259, 1.589, 10.216], [4.442, 5.631, 11.727], [3.594, 10.123, 8.426], [2.75, 7.057, 6.166], [8.59, 5.331, 11.294], [6.21, 4.314, 10.336], [8.773, 10.246, 11.329], [6.418, 1.572, 5.426], [9.166, 7.465, 5.571], [8.896, 2.195, 12.436], [3.431, 10.082, 6.82], [10.021, 4.987, 6.061], [7.791, 7.989, 6.286], [2.642, 0.963, 6.456], [6.151, 4.342, 5.452], [6.517, 0.387, 7.77], [4.674, 7.271, 11.428], [2.743, 9.189, 14.197], [3.312, 9.471, 9.854], [4.643, 1.412, 11.045], [9.66, 3.036, 7.981], [7.28, 5.55, 10.34], [9.029, 7.041, 8.732], [10.364, 6.546, 6.201], [6.956, 3.012, 5.995], [6.589, 1.735, 8.656], [8.534, 3.008, 5.599], [9.867, 3.431, 6.406], [10.451, 4.386, 12.68], [9.321, 8.728, 11.535], [7.341, 9.453, 5.733], [6.045, 7.32, 22.568], [8.437, 9.069, 20.561], [3.238, 0.32, 22.515], [2.904, 5.573, 18.378], [5.716, 2.07, 20.757], [9.854, 0.316, 21.046], [6.044, 0.32, 22.568], [3.188, 9.071, 20.558], [0.297, 7.194, 17.087], [0.374, 10.469, 15.102], [1.845, 9.328, 16.738], [3.006, 2.046, 18.399], [0.401, 3.75, 17.047], [7.189, 9.069, 22.145], [4.587, 8.894, 16.905], [8.09, 1.965, 18.404], [4.603, 7.32, 21.041], [6.827, 5.364, 16.932], [3.174, 9.128, 18.388], [1.824, 3.842, 18.576], [6.512, 7.293, 15.223], [5.716, 5.569, 20.756], [3.187, 2.071, 20.559], [0.796, 0.317, 22.571], [3.187, 5.573, 20.559], [4.36, 2.214, 16.926], [8.486, 3.821, 22.52], [5.58, 7.173, 17.108], [1.941, 5.567, 22.146], [6.045, 3.821, 22.57], [0.466, 9.068, 20.758], [4.318, 0.311, 18.928], [7.19, 5.569, 22.146], [1.94, 2.068, 22.146], [1.839, 7.353, 18.417], [7.19, 2.069, 22.146], [0.795, 3.818, 22.574], [3.236, 3.82, 22.514], [7.141, 0.174, 18.184], [4.356, 7.241, 18.894], [8.437, 2.071, 20.562], [6.851, 8.515, 13.77], [1.537, 5.498, 16.663], [3.237, 7.32, 22.517], [9.853, 7.318, 21.046], [4.604, 3.821, 21.042], [4.317, 3.887, 18.944], [9.621, 3.902, 18.77], [7.041, 3.727, 18.853], [8.242, 5.501, 18.438], [0.465, 5.568, 20.759], [7.971, 3.938, 14.111], [1.568, 2.066, 16.869], [9.608, 7.227, 18.888], [0.464, 2.068, 20.761], [5.613, 3.764, 17.382], [4.264, 5.569, 16.785], [9.534, 1.985, 17.027], [0.797, 7.318, 22.571], [1.942, 9.066, 22.145], [9.853, 3.817, 21.047], [9.475, 5.604, 16.78], [8.486, 7.32, 22.521], [8.486, 0.318, 22.519], [9.588, 9.044, 16.948], [8.323, 9.114, 18.505], [4.604, 0.321, 21.043], [0.428, 0.412, 17.25], [5.715, 9.071, 20.755], [1.842, 0.305, 18.694], [8.437, 5.572, 20.561], [7.122, 7.48, 18.336], [8.525, 3.05, 15.798], [6.98, 2.459, 16.618], [6.524, 1.863, 14.116], [5.428, 0.376, 17.387], [7.785, 5.594, 15.309], [0.786, 7.731, 15.121], [9.084, 9.982, 15.218], [7.328, 10.176, 14.552], [6.364, 8.326, 9.375], [3.856, 9.769, 12.881], [5.189, 8.162, 12.688], [2.915, 6.696, 14.515], [9.611, 0.31, 18.943]]}, "structure_after_r2SCAN": {"cell_angstrom": [10.5, 10.5, 28.0], "elements": "Si Si O O Si O Si O O O O O Si O O O Si O O O O Si O O Si O O O O O Si O O O O O O Si O O Si O O O Si O O O O O O Si O Si O O O Si O Si Si O Si Si Si Si Si O Si O Si O O O O Hf O Hf O O Hf O O Hf Hf Hf O Hf Hf O Hf O O O O O O O O Hf Hf O O O Hf Hf O Hf O O O O O Hf O O Hf Hf O O O Hf O O O O O Hf O O O Hf Hf O O O O Hf Hf Hf O O O O Li O Sr Li Li O Li O Li Li O Sr O", "tags": "1110110010101001010011110011100110001110111001110010000001111010000001102221222211111211211112222121222122122211211222111121112111222122112121211111111111111", "positions_angstrom": [[1.539, 8.791, 14.886], [10.194, 5.021, 11.261], [9.227, 7.871, 10.085], [8.092, 8.083, 7.893], [0.171, 2.696, 9.197], [0.455, 8.657, 11.918], [3.524, 4.917, 7.919], [3.116, 3.634, 6.974], [1.927, 8.599, 9.843], [4.098, 6.416, 5.427], [4.146, 2.891, 11.435], [0.769, 2.7, 5.998], [1.512, 7.678, 11.153], [2.774, 8.664, 6.397], [2.64, 6.227, 7.56], [7.723, 1.622, 9.844], [5.498, 5.743, 6.059], [0.176, 4.018, 10.091], [1.29, 6.825, 5.471], [4.812, 10.078, 5.991], [4.534, 8.323, 10.086], [4.613, 4.274, 10.725], [0.668, 6.293, 10.974], [3.423, 0.191, 10.87], [6.309, 0.128, 6.185], [5.06, 5.32, 7.566], [8.523, 7.897, 12.626], [6.348, 6.811, 10.599], [3.581, 4.574, 9.488], [6.863, 2.955, 7.628], [2.055, 2.389, 6.954], [5.191, 1.703, 9.483], [2.949, 7.313, 11.772], [10.346, 6.828, 7.812], [1.585, 2.335, 8.512], [8.13, 5.674, 8.906], [10.442, 2.891, 14.747], [8.901, 1.218, 10.924], [5.549, 0.742, 12.124], [6.619, 6.899, 6.003], [9.538, 3.248, 13.479], [10.262, 1.405, 10.055], [4.509, 5.53, 11.753], [3.594, 10.123, 8.426], [2.75, 7.057, 6.166], [8.562, 5.252, 11.282], [6.206, 4.248, 10.278], [8.762, 10.144, 11.285], [6.418, 1.572, 5.426], [9.166, 7.465, 5.571], [9.046, 2.076, 12.299], [3.431, 10.082, 6.82], [10.021, 4.987, 6.061], [7.791, 7.989, 6.286], [2.642, 0.963, 6.456], [6.151, 4.342, 5.452], [6.517, 0.387, 7.77], [4.673, 7.183, 11.375], [2.854, 8.798, 14.014], [3.322, 9.425, 9.838], [4.63, 1.359, 11.004], [9.66, 3.036, 7.981], [7.272, 5.488, 10.314], [9.029, 7.041, 8.732], [10.364, 6.546, 6.201], [6.956, 3.012, 5.995], [6.589, 1.735, 8.656], [8.534, 3.008, 5.599], [9.867, 3.431, 6.406], [10.464, 4.36, 12.687], [9.38, 8.663, 11.524], [7.341, 9.453, 5.733], [6.255, 6.822, 22.326], [8.647, 8.571, 20.319], [3.447, -0.179, 22.274], [3.093, 5.094, 18.159], [5.926, 1.572, 20.515], [10.064, -0.182, 20.804], [6.254, -0.178, 22.326], [3.398, 8.572, 20.317], [0.479, 6.754, 16.87], [0.481, 10.011, 14.898], [1.926, 8.771, 16.526], [3.232, 1.556, 18.139], [0.612, 3.287, 16.836], [7.399, 8.571, 21.904], [4.722, 8.385, 16.639], [8.298, 1.489, 18.19], [4.813, 6.821, 20.8], [7.006, 4.911, 16.74], [3.341, 8.648, 18.152], [2.032, 3.357, 18.336], [6.69, 6.868, 15.048], [5.926, 5.071, 20.514], [3.397, 1.572, 20.317], [1.005, -0.182, 22.33], [3.397, 5.074, 20.317], [4.584, 1.761, 16.643], [8.695, 3.322, 22.278], [5.757, 6.69, 16.93], [2.151, 5.068, 21.904], [6.254, 3.322, 22.328], [0.676, 8.57, 20.516], [4.518, -0.179, 18.657], [7.4, 5.07, 21.905], [2.15, 1.569, 21.904], [2.033, 6.868, 18.208], [7.4, 1.57, 21.905], [1.005, 3.319, 22.332], [3.446, 3.321, 22.272], [7.334, -0.292, 17.959], [4.553, 6.743, 18.659], [8.647, 1.572, 20.32], [6.903, 8.212, 13.712], [1.732, 5.05, 16.437], [3.447, 6.822, 22.276], [10.063, 6.819, 20.805], [4.814, 3.322, 20.8], [4.504, 3.384, 18.706], [9.824, 3.422, 18.527], [7.241, 3.257, 18.66], [8.448, 5.038, 18.22], [0.675, 5.069, 20.518], [8.086, 3.646, 14.06], [1.774, 1.588, 16.627], [9.813, 6.752, 18.649], [0.674, 1.57, 20.519], [5.831, 3.307, 17.196], [4.45, 5.092, 16.553], [9.737, 1.517, 16.795], [1.007, 6.819, 22.329], [2.152, 8.568, 21.903], [10.063, 3.319, 20.805], [9.657, 5.159, 16.552], [8.696, 6.822, 22.279], [8.696, -0.18, 22.277], [9.708, 8.55, 16.693], [8.496, 8.641, 18.28], [4.814, -0.177, 20.801], [0.606, -0.05, 17.022], [5.925, 8.572, 20.514], [2.048, -0.178, 18.433], [8.647, 5.073, 20.319], [7.312, 7.001, 18.137], [8.723, 2.676, 15.662], [7.209, 2.022, 16.44], [6.57, 1.574, 14.117], [5.629, -0.148, 17.126], [7.99, 5.264, 15.167], [0.91, 7.252, 14.842], [9.159, 9.613, 15.091], [7.321, 9.859, 14.533], [6.415, 8.367, 9.48], [3.98, 9.645, 12.891], [5.218, 8.049, 12.635], [3.069, 6.237, 14.388], [9.813, -0.185, 18.696]]}, "run_times": ["melt and quench of 2 cells with the learned potential PET-MAD, 64 runs (157 atoms): 3,216 to 5,076 s each on 4 vCPUs (AMD EPYC).", "r²SCAN relaxation, 128 runs (157 atoms): 80 to 782 s each on 16 vCPUs (AMD EPYC, Intel Xeon).", "HSE06 single point, 4 runs (157 atoms): 375 to 654 s each on 16 vCPUs (AMD EPYC)."]}